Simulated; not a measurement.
{"material": "amorphous Ta₅₀Bi₃₄Ti₁₆ oxide", "nominal_atomic_percent": {"Bi": 11.04, "O": 67.53, "Ta": 16.23, "Ti": 5.19}, "how_its_cells_were_made": "The learned potential PET-MAD-S 1.6 cooled 6 melts of about 101 atoms (starting temperature 4100 to 4500 K) at 91 to 99 K/ps, with its pressure corrected to DFT's, to 45% of their starting temperature, and then to 300 K in a few ps. VASP, in r²SCAN+rVV10 without spin, then relaxed each glass's atoms and volume at 0 K. Springs kept the hot anions from pairing. So fast a quench leaves more disorder than a real glass has, and the composition may really crystallise or unmix.", "cell": "Number 5 of 6. One cell's values scatter about the glass's.", "atoms_in_the_cell": {"Bi": 12, "O": 68, "Ta": 16, "Ti": 5}, "structure": {"method": "A learned potential's quench, last relaxed in r²SCAN+rVV10 by our DFT code.", "cubic_cell_side_angstrom": 11.388, "positions_angstrom": {"Bi": [[1.13, 4.53, 9.22], [6.48, 6.87, 10.99], [1.2, 4.79, 3.84], [7.54, 9.31, 4.99], [3.47, 7.97, 5.32], [10.08, 8.26, 10.38], [7.12, 2.83, 0.45], [10.19, 1.95, 8.98], [1.74, 0.68, 6.94], [0.3, 7.49, 2.07], [4.91, 0.26, 10.38], [8.65, 4.5, 5.17]], "O": [[9.7, 3.01, 1.22], [3.51, 1.95, 9.45], [0.69, 2.27, 2.44], [4.73, 5.12, 2.48], [5.82, 10.62, 2.34], [5.84, 2.39, 2.17], [1.58, 0.92, 4.63], [8.11, 3.81, 8.94], [3.62, 1.93, 6.1], [8.23, 1.16, 2.73], [7.96, 5.05, 0.76], [1.88, 5.15, 6.24], [1.61, 7.95, 6.31], [9.31, 9.95, 8.74], [0.63, 2.51, 10.21], [3.9, 10.22, 0.67], [1.09, 6.78, 8.53], [5.15, 3.46, 7.71], [2.83, 3.96, 10.79], [10.61, 5.16, 7.6], [0.42, 10.37, 5.77], [4.16, 10.35, 6.12], [11.14, 6.05, 4.87], [3.77, 8.13, 7.69], [10.97, 0.52, 7.6], [4.04, 0.37, 3.61], [5.79, 5.34, 9.7], [6.49, 10.55, 9.29], [6.57, 11.15, 4.76], [8.11, 1.12, 8.67], [6.03, 2.44, 9.78], [10.98, 5.17, 2.28], [1.86, 0.04, 10.73], [8.0, 5.79, 6.93], [8.52, 9.39, 11.18], [1.99, 11.0, 2.22], [5.82, 2.06, 4.54], [6.91, 4.58, 4.01], [8.49, 6.88, 9.58], [7.86, 2.96, 6.4], [3.29, 4.79, 8.44], [2.52, 8.4, 1.65], [5.08, 3.81, 0.23], [3.32, 3.11, 3.17], [2.33, 8.53, 10.24], [9.83, 0.6, 10.53], [3.96, 10.5, 8.87], [5.9, 0.91, 7.22], [2.58, 9.52, 4.08], [10.78, 0.1, 3.14], [10.36, 4.91, 10.35], [9.94, 6.98, 0.77], [5.77, 8.06, 9.43], [7.15, 0.56, 0.07], [6.46, 8.96, 6.71], [4.32, 4.42, 5.26], [10.02, 2.84, 4.22], [9.09, 10.25, 5.94], [11.13, 8.85, 3.57], [3.02, 1.96, 1.03], [0.79, 9.62, 8.25], [4.45, 6.9, 0.41], [10.43, 7.97, 6.96], [4.69, 8.23, 3.05], [1.64, 2.85, 7.39], [2.44, 6.61, 3.75], [2.39, 5.32, 1.55], [0.2, 9.24, 0.61]], "Ta": [[3.99, 10.02, 2.57], [3.72, 6.75, 2.07], [4.94, 0.57, 5.64], [2.33, 1.49, 2.94], [6.91, 2.4, 7.9], [10.42, 9.95, 7.24], [8.21, 11.01, 10.22], [1.98, 9.74, 0.18], [9.8, 4.96, 0.76], [0.3, 6.58, 6.58], [10.08, 1.84, 2.74], [4.61, 3.9, 9.67], [3.29, 3.82, 6.74], [8.89, 5.42, 8.47], [5.29, 9.28, 8.17], [0.73, 10.37, 3.95]], "Ti": [[2.04, 8.34, 8.41], [6.46, 0.85, 3.06], [3.56, 3.87, 1.29], [2.21, 1.86, 10.71], [5.35, 3.76, 3.83]]}}, "density": {"method": "The volume that VASP's r²SCAN+rVV10 gave after the learned potential's quench.", "known_error": "It was 4% from the measured density (root mean square) in 45 oxide glasses and dense films.", "g_per_cm3": 7.57}, "thermal_conductivity": {"method": "Calculated by the harmonic theory of Allen and Feldman, in r²SCAN+rVV10 without spin, by our plane-wave PAW DFT code. That relaxed the cell's atoms again at its volume, to 0.003 eV/Å, and found its force constants by perturbation theory, at 500 eV and Γ. They were interpolated to 4×4×4 wavevectors, with the long-ranged forces of the Born charges. A mode's diffusivity sums its couplings to the others by the heat flux, and we gave that sum's delta function a Gaussian's standard deviation of 1 meV, which is four spacings of the lower half of the modes. The modes have Bose–Einstein statistics, and the structure is frozen at every temperature. Anharmonicity, the long free paths of sound waves, any electrons' heat and a film's interfaces are left out.", "known_error": "It usually reads low, and it failed its check on films. For about 55 bulk oxide glasses at room temperature, it gave a median 0.8 of the measured value, and 0.65 to 1.1 for eight in ten. About a quarter of those were measured as diffusivities, which we multiplied by our own heat capacities. For 19 oxide and nitride films the median was 0.8 too, but that range was 0.5 to 1.6, and it predicted the changes between one laboratory's films no better than assuming none. In–Zn and In–Ga–Zn oxides read 0.45 to 0.75, and no oxide of Hf or Zr could be checked. Other temperatures are nearly unchecked, and the cold values can be much lower still, as Si₃N₄'s was at 100 K.", "at_300_k_w_per_m_k": 0.621, "along_x_y_and_z_at_300_k_w_per_m_k": [0.621, 0.657, 0.586], "by_temperature_w_per_m_k": {"100 K": 0.309, "150 K": 0.425, "200 K": 0.511, "250 K": 0.575, "300 K": 0.621, "400 K": 0.681, "500 K": 0.715, "600 K": 0.735}}, "dielectric_response": {"method": "Perturbation theory in r²SCAN+rVV10 by our DFT code, on a shifted 2×2×2 mesh, with the ions' part from the harmonic modes at Γ. One soft mode can dominate that part in a cell.", "known_error": "These weren't themselves checked against measurements. In 356 oxide cells both constants were a median 2% above those of a method in VASP, whose static constant erred by about 25% against measured oxides. That one was 1.6 to 1.8 times too high for five of nine films with much La or Zr, and only 0.4 to 0.6 of the four highest measured constants, those of Nb₂O₅, SrTa₂O₆, LaLuO₃ and a bismuth borate.", "electronic_dielectric_constant": 4.74, "static_dielectric_constant": 28.9, "mean_born_charges_e": {"Bi": 4.42, "O": -2.59, "Ta": 6.16, "Ti": 4.93}}, "run_times": ["r²SCAN+rVV10 relaxation, perturbation theory with a field and Allen–Feldman sums in our DFT code (101 atoms): 801 s on 16 vCPUs (AMD EPYC)."]}